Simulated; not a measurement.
{"formula": "Ti4MnRh5", "space_group": "P4/mmm", "property": "relaxed structure and formation energy", "method": {"name": "r²SCAN", "program": "dft", "known_error": "On magnetic metals in our tests, it missed measured formation enthalpies by 0.08 eV per atom and volumes by 2% on average. Its competing phases and elements may have used any of our builds. Put on one zero, their energies agreed within 0.13 meV per atom in nine of ten, but about one magnetic run in fifty ended in another state."}, "notes": ["A learned potential took the relaxation's first steps, and DFT finished it. No distortion of lower symmetry was looked for, except any that an order of spins or orbitals brings, so the crystal may be unstable against one.", "The hull is built from a list of measured and predicted phases of these elements, in the same method. Most of those were relaxed by a learned potential and then loosely by DFT, which in a few left the potential's cell as it was.", "In our tests the cohesive energies of 22 transition metals missed by 0.4 eV per atom on average, and a compound carries its elements' errors in proportion.", "The states at the Fermi level are averaged over about 0.1 eV.", "A label such as Ti1 counts that element's sites, in the structure's order.", "The formation energy is relative to ω-Ti (lower in r²SCAN than its usual form), antiferromagnetic δ-Mn (lower in r²SCAN than its usual form) and fcc Rh.", "Our list of phases has no other structure of this formula, so none was compared.", "r²SCAN can give a metal moments that are too large, or that the real one lacks, and can choose the wrong order."], "caution": "Some of these results are doubtful; see the notes after them.", "values": {"formation_energy_eV_per_atom": -0.766, "energy_above_hull_meV_per_atom": 25, "cohesive_energy_eV_per_atom": 5.68, "band_gap_eV": 0.0, "states_at_fermi_level_per_eV_per_atom": 0.86, "unenhanced_sommerfeld_coefficient_mJ_per_K2_per_mol_of_atoms": 2.02, "density_g_per_cm3": 8.63, "volume_Å3_per_atom": 14.64, "magnetic_order": "ferromagnetic", "kind_of_order_is_decided_in_this_method": false, "net_moment_μB_per_formula_unit": 4.98, "dimensions_of_bonding": 3, "is_polar": false, "nearest_neighbours_Å": {"Ti–Rh": 2.61, "Mn–Rh": 2.7}, "neighbours": {"Ti1": "8 Rh (4 at 2.61 and 4 at 2.70 Å), 1 Mn at 2.94 Å and 5 Ti (1 at 3.04 and 4 at 3.13 Å)", "Ti2": "8 Rh at 2.67 Å and 6 Ti (1 at 2.99, 1 at 3.04 and 4 at 3.13 Å)", "Mn": "8 Rh at 2.70 Å, 2 Ti at 2.94 Å and 4 Mn at 3.13 Å", "Rh1": "8 Ti at 2.67 Å and 6 Rh (2 at 2.99 and 4 at 3.13 Å)", "Rh2": "4 Ti at 2.61 Å, 4 Mn at 2.70 Å and 6 Rh (1 at 2.94, 1 at 3.10 and 4 at 3.13 Å)", "Rh3": "8 Ti (4 at 2.67 and 4 at 2.70 Å) and 6 Rh (1 at 2.94, 1 at 2.99 and 4 at 3.13 Å)"}, "lowest_mixture_of_other_formulas": [{"formula": "TiRh", "space_group": "Cmcm", "share_of_atoms": 0.6, "formation_energy_eV_per_atom": -0.814, "structure_is_by_analogy": true}, {"formula": "TiMnRh2", "space_group": "Fm-3m", "share_of_atoms": 0.4, "formation_energy_eV_per_atom": -0.756, "structure_is_from": "the Materials Project"}], "energy_above_that_mixture_meV_per_atom": 25}, "structure": {"cell": {"a": 3.129, "c": 14.954}, "sites": [["Ti", "2g", 0, 0, 0.1966], ["Ti", "2g", 0, 0, 0.3999], ["Mn", "1a", 0, 0, 0], ["Rh", "1d", 0.5, 0.5, 0.5], ["Rh", "2h", 0.5, 0.5, 0.1035], ["Rh", "2h", 0.5, 0.5, 0.3001]], "relaxed_in": "r²SCAN", "before_relaxation": {"source": "a calculated one from the Alexandria database", "space_group": "P4/mmm", "cell": {"a": 3.159, "c": 14.904}, "sites": [["Ti", "2g", 0, 0, 0.1945], ["Ti", "2g", 0, 0, 0.3993], ["Mn", "1a", 0, 0, 0], ["Rh", "1d", 0.5, 0.5, 0.5], ["Rh", "2h", 0.5, 0.5, 0.1023], ["Rh", "2h", 0.5, 0.5, 0.2992]]}}, "notes_on_the_results": {"notes": ["The magnetic order is undecided, since the lowest states are too close to rank with confidence."]}, "run_times": {"relaxation_and_ground_state": ["The learned potential PET-OMat, first guess at the structure, which DFT may not use (10 atoms): 12 s on 4 vCPUs (AMD EPYC).", "r²SCAN single point, 7 runs (10 atoms, spin-polarised): from 11 s (64 k-points) to 35 s (576 k-points) on 4 vCPUs (AMD EPYC), summing to 2.5 min.", "r²SCAN single point, 10 runs (spin-polarised): from 11 s (10 atoms, 648 k-points, light settings) to 77 s (40 atoms, 128 k-points, light settings) on 16 vCPUs (AMD EPYC), summing to 5.7 min.", "r²SCAN relaxation (10 atoms, 288 k-points, spin-polarised, 5 steps): 15 s on 16 vCPUs (AMD EPYC).", "r²SCAN single point with band energies (10 atoms, 576 k-points, bands at 162 k-points, spin-polarised): 19 s on 16 vCPUs (AMD EPYC).", "Together these used 1.8 vCPU-hours."]}}